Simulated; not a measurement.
{"material": "Fm-3m Pd(100) on P4/mmm SrNb₄O₆(001)", "family": "joints between two conductors", "design": {"substrate": "SrNb4O6", "film": "Pd", "fit": 1}, "method": "One abrupt interface between two stoichiometric slabs in vacuum, at 0 K, with the film strained to the substrate. Indices are on the axes of each space group's standard setting. Each crystal was relaxed beforehand in r²SCAN+rVV10 in VASP. The learned potential PET-MAD ranked its faces and endings, and with D3 chose the arrangement, and but for magnetic metals and some other magnets set the film's thinning and inner displacements and each slab's far face, which DFT holds as they are. r²SCAN+rVV10 in our DFT code (PAW, 480 eV, dipole correction) relaxed up to 6 Å on each side of the interface, and the same atoms of each slab alone, for up to three pairs of endings. The values are those of the pair with the highest work of separation less the cost of its two cuts, which is the potential's less what the bare slabs gain in DFT.", "check_against_measurements": {"summary": "The works were compared with published values for 30 pairs. The 6 pairs of solid elements, whose values rest on estimated surface energies, were 0.27 J/m² off (root mean square), but the 24 of a metal on a carbide, nitride or boride, mostly measured as liquid drops and then raised by 28% (the median by which the solid metals' calculated surface energies exceed their liquids' measured surface tensions), were 1.3 J/m² too high on average, and their differences hardly beat predicting none (1.15 against 1.26 J/m²). The work functions of 41 faces, nearly all of elements, were 0.31 eV off, and 0.11 eV too low on average. Works between other compounds, and the distance, are unchecked. About a fifth of the library was added after this comparison: most of its magnets, ordered alloys and semimetals, every crystal of over 24 atoms, and those with Pr, Nd or a noble gas.", "properties": {"work of separation": {"bar": "missed, with an error in a change of 1.18 J/m², against a bar of 0.45 and 1.44 for predicting no change", "least_change_taken_as_resolved": "1.45 J/m²"}, "contact potential": {"bar": "missed, with an error in a change of 0.41 eV, against a bar of 0.30 and 0.82 for predicting no change", "least_change_taken_as_resolved": "0.45 eV"}}}, "warnings": ["Nothing tests how far the two crystals would react in time, or whether this interface could be grown. Other faces, endings or oxygen contents can give very different values."], "substrate": {"formula": "SrNb4O6", "space_group": "P4/mmm", "lattice_lengths_A": [4.162, 4.162, 16.19], "face": "(001)", "cells_in_the_ending": 1, "outer_planes_before_relaxing": "NbO₂, Nb₂O at 2.2 Å", "on_the_relaxed_bare_face": "each element's outermost atom lies at a depth of 0.0 Å for O, 0.1 Å for Nb and 10.2 Å for Sr", "bare_work_function_eV": 3.03}, "film": {"formula": "Pd", "space_group": "Fm-3m", "lattice_lengths_A": [3.897, 3.897, 3.897], "face": "(100)", "cells_in_the_ending": 1, "outer_planes_before_relaxing": "Pd, Pd at 1.9 Å", "note": "The lattice lengths are the unstrained crystal's, and the bare levels the strained film's.", "bare_work_function_eV": 5.15}, "fit": "9 cells of Pd(100) on 4 of SrNb₄O₆(001), with [01-1] along [100], in 69.3 Å² and 142 atoms; the film is strained by +0.7% and +0.7% in the plane and −1.0% along its normal", "values": {"work_of_separation_J_per_m2": 1.98, "shortest_distance_across_A": 2.5, "contact_potential_eV": 2.13}, "standard_errors": {}, "definitions": {"work_of_separation_J_per_m2": "The energy to part the interface into two relaxed slabs, with the film still strained.", "shortest_distance_across_A": "The shortest distance between an atom of the substrate and one of the film.", "contact_potential_eV": "The film's work function less the substrate's, on the bare faces that join."}, "search": ["the learned potential PET-MAD, with D3's dispersion, relaxed 32 placings of 2 pairs of endings, and has a work of separation of 1.96 J/m² for this one", "SrNb₄O₆ ends, before relaxing and in one cell of its face, in NbO₂, Nb₂O at 2.2 Å"], "other_endings": ["in the same DFT with SrNb₄O₆ ending in SrO, NbO₂ at 2.0 Å, which ranks 0.23 J/m² behind: contact potential +3.53 eV and work of separation 1.72 J/m², with a bare work function of 1.62 eV for SrNb₄O₆ and Pd–O nearest across (its joined cell's furthest atom, of O, moved 0.34 Å)"], "bonding": "shortest distance across 2.50 Å (Pd–Nb, the film's atom first); contacts within 1.17 times their covalent radii and 0.7 Å of both atoms' shortest: Pd–Nb 13.0 per nm² at 2.50–2.72 Å", "structure": {"cell_A": [[8.324, 0.0, 0.0], [0.0, 8.324, 0.0], [0.0, 0.0, 40.32]], "symbols": "Sr O Nb O O O Sr O O Nb Nb Nb O Nb O O O Nb Nb Nb O O Sr O Nb O O O Sr O O Nb Nb Nb O Nb O O O Nb Nb Nb O O Sr O Nb O O O Sr O O Nb Nb Nb O Nb O O O Nb Nb Nb O O Sr O Nb O O O Sr O O Nb Nb Nb O Nb O O O Nb Nb Nb O O Pd Pd Pd Pd Pd Pd Pd Pd Pd Pd Pd Pd Pd Pd Pd Pd Pd Pd Pd Pd Pd Pd Pd Pd Pd Pd Pd Pd Pd Pd Pd Pd Pd Pd Pd Pd Pd Pd Pd Pd Pd Pd Pd Pd Pd Pd Pd Pd Pd Pd Pd Pd Pd Pd", "substrate_atoms": 88, "positions_from_the_learned_potential_A": [[0.02, 0.01, 7.33], [2.05, 2.06, 6.98], [2.08, 2.08, 8.92], [8.32, 2.08, 8.92], [2.09, 8.32, 8.92], [2.07, 2.07, 10.87], [0.01, 0.0, 11.1], [0.0, 2.08, 12.81], [2.08, 0.0, 12.81], [2.08, 2.08, 12.99], [0.0, 2.08, 14.94], [2.08, 0.0, 14.94], [0.0, 0.0, 15.03], [2.08, 2.08, 17.04], [8.32, 2.08, 17.07], [2.08, 0.0, 17.05], [0.0, 0.01, 19.16], [8.23, 2.08, 19.26], [2.09, 8.23, 19.23], [2.08, 2.09, 21.7], [0.06, 2.08, 21.24], [2.08, 0.03, 21.23], [0.02, 4.17, 7.33], [2.05, 6.23, 6.98], [2.08, 6.24, 8.92], [8.32, 6.24, 8.92], [2.09, 4.16, 8.92], [2.07, 6.24, 10.87], [0.01, 4.17, 11.1], [0.0, 6.24, 12.81], [2.08, 4.16, 12.81], [2.08, 6.24, 12.99], [0.0, 6.24, 14.94], [2.08, 4.16, 14.94], [0.0, 4.16, 15.03], [2.08, 6.25, 17.2], [0.0, 6.25, 17.05], [2.08, 4.17, 17.05], [8.32, 4.16, 19.16], [0.1, 6.25, 19.23], [2.09, 4.26, 19.23], [2.09, 6.25, 21.27], [8.3, 6.24, 21.23], [2.08, 4.14, 21.23], [4.18, 0.01, 7.33], [6.21, 2.06, 6.98], [6.25, 2.08, 8.92], [4.16, 2.08, 8.92], [6.25, 8.32, 8.92], [6.23, 2.07, 10.87], [4.17, 0.0, 11.1], [4.16, 2.08, 12.81], [6.24, 0.0, 12.81], [6.24, 2.08, 12.99], [4.16, 2.08, 14.94], [6.24, 0.0, 14.94], [4.16, 0.0, 15.03], [6.25, 2.08, 17.23], [4.17, 2.08, 17.07], [6.24, 0.01, 17.07], [4.17, 0.01, 19.16], [4.27, 2.08, 19.25], [6.25, 0.1, 19.25], [6.25, 2.09, 21.66], [4.11, 2.08, 21.23], [6.25, 8.27, 21.23], [4.18, 4.17, 7.33], [6.21, 6.23, 6.98], [6.25, 6.24, 8.92], [4.16, 6.24, 8.92], [6.25, 4.16, 8.92], [6.23, 6.24, 10.87], [4.17, 4.17, 11.1], [4.16, 6.24, 12.81], [6.24, 4.16, 12.81], [6.24, 6.24, 12.99], [4.16, 6.24, 14.94], [6.24, 4.16, 14.94], [4.16, 4.16, 15.03], [6.25, 6.25, 17.04], [4.16, 6.25, 17.05], [6.24, 4.16, 17.07], [4.17, 4.16, 19.16], [4.07, 6.24, 19.23], [6.25, 4.07, 19.25], [6.25, 6.25, 21.7], [4.19, 6.25, 21.23], [6.25, 4.22, 21.24], [6.24, 4.84, 33.34], [4.85, 6.23, 31.44], [6.24, 4.84, 29.53], [4.87, 6.23, 27.62], [6.24, 4.82, 25.69], [4.85, 6.23, 23.79], [0.69, 4.84, 33.34], [7.63, 6.23, 31.44], [0.69, 4.84, 29.53], [7.62, 6.23, 27.62], [0.68, 4.83, 25.72], [7.64, 6.23, 23.79], [3.47, 4.84, 33.34], [2.08, 6.23, 31.44], [3.47, 4.84, 29.53], [2.08, 6.23, 27.63], [3.48, 4.83, 25.72], [2.08, 6.23, 23.87], [6.24, 2.07, 33.34], [4.85, 3.46, 31.44], [6.24, 2.07, 29.53], [4.86, 3.45, 27.62], [6.24, 2.07, 25.68], [4.88, 3.45, 23.7], [0.69, 2.07, 33.34], [7.63, 3.46, 31.44], [0.69, 2.07, 29.53], [7.62, 3.45, 27.62], [0.67, 2.07, 25.69], [7.61, 3.44, 23.7], [3.47, 2.07, 33.34], [2.08, 3.46, 31.44], [3.47, 2.07, 29.53], [2.08, 3.44, 27.62], [3.49, 2.07, 25.69], [2.08, 3.47, 23.79], [6.24, 7.62, 33.34], [4.85, 0.68, 31.44], [6.24, 7.62, 29.53], [4.86, 0.69, 27.62], [6.24, 7.64, 25.69], [4.88, 0.71, 23.7], [0.69, 7.62, 33.34], [7.63, 0.68, 31.44], [0.69, 7.62, 29.53], [7.62, 0.69, 27.62], [0.68, 7.64, 25.72], [7.61, 0.7, 23.7], [3.47, 7.62, 33.34], [2.08, 0.68, 31.44], [3.47, 7.62, 29.53], [2.08, 0.7, 27.62], [3.48, 7.64, 25.72], [2.08, 0.68, 23.78]], "relaxed_positions_A": [[0.02, 0.01, 7.33], [2.05, 2.06, 6.98], [2.08, 2.08, 8.92], [8.32, 2.08, 8.92], [2.09, 8.32, 8.92], [2.07, 2.07, 10.87], [0.01, 0.0, 11.1], [0.0, 2.08, 12.81], [2.08, 0.0, 12.81], [2.08, 2.08, 12.99], [0.0, 2.08, 14.94], [2.08, 0.0, 14.94], [0.0, 0.0, 15.03], [2.08, 2.08, 17.17], [8.32, 2.08, 17.06], [2.08, 0.0, 17.05], [-0.0, 0.0, 19.2], [8.29, 2.08, 19.25], [2.08, 8.3, 19.22], [2.08, 2.08, 21.71], [0.03, 2.08, 21.22], [2.08, 0.02, 21.21], [0.02, 4.17, 7.33], [2.05, 6.23, 6.98], [2.08, 6.24, 8.92], [8.32, 6.24, 8.92], [2.09, 4.16, 8.92], [2.07, 6.24, 10.87], [0.01, 4.17, 11.1], [0.0, 6.24, 12.81], [2.08, 4.16, 12.81], [2.08, 6.24, 12.99], [0.0, 6.24, 14.94], [2.08, 4.16, 14.94], [0.0, 4.16, 15.03], [2.08, 6.24, 17.18], [-0.0, 6.24, 17.05], [2.08, 4.16, 17.05], [8.32, 4.16, 19.2], [0.02, 6.24, 19.22], [2.08, 4.18, 19.22], [2.08, 6.24, 21.36], [8.3, 6.24, 21.21], [2.08, 4.14, 21.21], [4.18, 0.01, 7.33], [6.21, 2.06, 6.98], [6.25, 2.08, 8.92], [4.16, 2.08, 8.92], [6.25, 8.32, 8.92], [6.23, 2.07, 10.87], [4.17, 0.0, 11.1], [4.16, 2.08, 12.81], [6.24, 0.0, 12.81], [6.24, 2.08, 12.99], [4.16, 2.08, 14.94], [6.24, 0.0, 14.94], [4.16, 0.0, 15.03], [6.24, 2.08, 17.17], [4.16, 2.08, 17.06], [6.24, 0.0, 17.06], [4.16, 0.0, 19.2], [4.19, 2.08, 19.25], [6.24, 0.03, 19.25], [6.24, 2.08, 21.82], [4.13, 2.08, 21.22], [6.24, 8.29, 21.22], [4.18, 4.17, 7.33], [6.21, 6.23, 6.98], [6.25, 6.24, 8.92], [4.16, 6.24, 8.92], [6.25, 4.16, 8.92], [6.23, 6.24, 10.87], [4.17, 4.17, 11.1], [4.16, 6.24, 12.81], [6.24, 4.16, 12.81], [6.24, 6.24, 12.99], [4.16, 6.24, 14.94], [6.24, 4.16, 14.94], [4.16, 4.16, 15.03], [6.24, 6.24, 17.17], [4.16, 6.24, 17.05], [6.24, 4.16, 17.06], [4.16, 4.16, 19.2], [4.14, 6.24, 19.22], [6.24, 4.13, 19.25], [6.24, 6.24, 21.71], [4.19, 6.24, 21.21], [6.24, 4.2, 21.22], [6.24, 4.85, 33.42], [4.85, 6.23, 31.52], [6.24, 4.85, 29.61], [4.86, 6.24, 27.7], [6.24, 4.83, 25.77], [4.88, 6.24, 23.82], [0.69, 4.85, 33.42], [7.63, 6.23, 31.52], [0.69, 4.85, 29.61], [7.63, 6.24, 27.7], [0.68, 4.84, 25.76], [7.61, 6.24, 23.82], [3.47, 4.85, 33.42], [2.08, 6.23, 31.52], [3.47, 4.85, 29.61], [2.08, 6.24, 27.7], [3.48, 4.84, 25.76], [2.08, 6.24, 23.86], [6.24, 2.07, 33.42], [4.85, 3.46, 31.52], [6.24, 2.07, 29.61], [4.86, 3.46, 27.7], [6.24, 2.07, 25.78], [4.89, 3.43, 23.76], [0.69, 2.07, 33.42], [7.63, 3.46, 31.52], [0.69, 2.07, 29.61], [7.63, 3.46, 27.7], [0.68, 2.07, 25.77], [7.59, 3.43, 23.76], [3.47, 2.07, 33.42], [2.08, 3.46, 31.52], [3.47, 2.07, 29.61], [2.08, 3.46, 27.7], [3.48, 2.07, 25.77], [2.08, 3.44, 23.82], [6.24, 7.62, 33.42], [4.85, 0.69, 31.52], [6.24, 7.62, 29.61], [4.86, 0.69, 27.7], [6.24, 7.64, 25.77], [4.89, 0.72, 23.76], [0.69, 7.62, 33.42], [7.63, 0.69, 31.52], [0.69, 7.62, 29.61], [7.63, 0.69, 27.7], [0.68, 7.63, 25.76], [7.59, 0.72, 23.76], [3.47, 7.62, 33.42], [2.08, 0.69, 31.52], [3.47, 7.62, 29.61], [2.08, 0.69, 27.7], [3.48, 7.63, 25.76], [2.08, 0.71, 23.82]], "largest_force_eV_per_A": 0.071}, "run_times": ["structure search with the learned potential PET-MAD and D3 (142 atoms): 220 s on 16 vCPUs (Intel Xeon).", "r²SCAN+rVV10 relaxation of a slab in our DFT code, 3 runs (88 to 142 atoms): 410 to 2,873 s each on 16 vCPUs (AMD EPYC, Intel Xeon).", "r²SCAN+rVV10 single point of a slab in our DFT code, 3 runs (88 to 142 atoms): 339 to 2,876 s each on 16 vCPUs (Intel Xeon).", "r²SCAN+rVV10 relaxation of a slab in our DFT code, 2 runs (54 to 142 atoms): 47 to 569 s each on 16 vCPUs (Intel Xeon).", "r²SCAN+rVV10 single point of a slab in our DFT code, 2 runs (54 to 142 atoms): 130 to 655 s each on 16 vCPUs (Intel Xeon)."]}